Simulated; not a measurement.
{"formula": "BaRhO3", "space_group": "P6_3/mmc", "property": "band gap", "method": {"name": "HSE06, without phonons or spin–orbit coupling", "program": "The DFT code, with its own PAW data", "known_error": "In our one test on a magnet of a 4d or 5d metal HSE06's gap was about 2 eV wider than the measured one, and in 44 magnetic insulators of 3d metals it missed by 0.7 eV on average."}, "notes": ["An atomic sphere holds only a third to three quarters of a 4d or 5d ion's spin.", "The remaining notes are on the crystal's structure and ground state.", "A real form can lie above another if it is made at high pressure or temperature. DFT can also misrank two forms, as r²SCAN puts rutile above anatase, and hcp Co above bcc.", "Without a U, r²SCAN can turn an insulating oxide or halide with moments into a metal.", "r²SCAN can give a metal moments that are too large, or that the real one lacks, and can choose the wrong order."], "caution": "Some of these results are doubtful; see the notes after them.", "structure": {"cell": {"a": 5.747, "c": 9.636}, "sites": [["Ba", "2a", 0, 0, 0], ["Ba", "2c", "1/3", "2/3", 0.25], ["Rh", "4f", "1/3", "2/3", 0.6138], ["O", "6g", 0.5, 0, 0], ["O", "6h", 0.8177, 0.6354, 0.25]], "relaxed_in": "r²SCAN", "starting_structure": "a measured one from the Crystallography Open Database"}, "values": {"band_gap_eV": 0.82, "gap_type": null, "least_direct_gap_eV": null, "sizes_of_the_largest_moments_within_atomic_spheres_μB": {"Rh": 0.62, "O": 0.2}}, "ground_state": {"method": "r²SCAN", "program": "dft", "energy_above_hull_meV_per_atom": 15, "band_gap_eV": 0.0, "magnetic_order": "ferromagnetic"}, "notes_on_the_results": {"notes": ["By itself the majority spin has a gap of 2.19 eV, and the minority spin one of 0.82.", "The band edges were sought over the whole zone, but the least direct gap wasn't.", "HSE06's state is the lowest that the DFT code found in a search among other orbitals, spin states and valences, in the ground state's cell and magnetic order.", "It lies 20 meV per atom below the state that HSE06 reaches without a search, which has no gap.", "Its electrons have less symmetry than the structure, which wasn't relaxed in that state.", "A distortion would probably widen the gap.", "The search can miss a lower state, and doesn't try orders of the charges or orbitals that need a larger cell.", "The gap is from a k-mesh of 75 points, and changes by under 1% on one of 196.", "HSE06 can hold up moments and open a false gap in a compound of a 4d or 5d metal that is really a metal, as many ruthenates and molybdates are.", "The structure was relaxed as a metal's, since r²SCAN leaves it no gap.", "The remaining notes are on the crystal's structure and ground state.", "The crystal lies 15 meV per atom above another structure of this formula, one from our own calculations in space group Pnma.", "The Rh ions lie on a symmetry axis and, by a rough count from the net moment, may have their d level partly filled. Uniform strains that split it led to no clearly lower state, but no run started from a Jahn–Teller distortion that alternates from ion to ion. So r²SCAN could have missed a gap that needs such a distortion, or an order of the orbitals or charges.", "The ground state leaves out spin–orbit coupling, which is strong on Rh, and can change or remove the moments, and with them the order and any gap."]}, "run_times": {"this_property": ["HSE06 single point (20 atoms, 75 k-points, spin-polarised): 85 s on 16 vCPUs (Intel Xeon).", "HSE06 search for a lower state of the electrons (20 atoms, 75 k-points, spin-polarised): 26 min on 16 vCPUs (Intel Xeon).", "HSE06 single point with a search for the band edges (20 atoms, 75 k-points, spin-polarised): 93 s on 16 vCPUs (Intel Xeon).", "HSE06 single point with a search for the band edges, on a denser k-mesh (20 atoms, 196 k-points, spin-polarised): 4.4 min on 16 vCPUs (Intel Xeon).", "Together these used 8.9 vCPU-hours."]}}